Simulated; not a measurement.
{"formula": "Y2VCoSi2C", "space_group": "Cm", "property": "orbital make-up of the electronic states", "method": {"name": "r²SCAN, with Löwdin's projections of the states", "program": "our DFT code", "known_error": "In our tests on 61 crystals, our DFT code and VASP agreed within 0.05 eV on a centre and 1 point on a share nine times in ten, but another choice of orbitals often changes a share by 10 to 60% of itself, and typically moves a centre by 0.1 eV, or by 0.3 for an early metal's d and 0.7 for a metal's p."}, "notes": ["Our DFT code projects the states on free atoms' orbitals, made orthogonal by Löwdin's method, and our own script averages over energy, so counts and shares are approximate.", "A shell's centre is the mean energy of the middle 80% of its filled states, over all its element's atoms, and its marks are the means around their 10% and 90% points. Its count includes its share of the bonds, so a formally empty shell has one too.", "Energies are from the Fermi level, and states are counted down to −12 eV, or −17 for Y 4d, V 3d, Si 3p and C 2p. A shell may have gaps between its marks, so its centre is a mean and needn't be a level. Weight in a distant band can pull a mark far out, and the centre too.", "Densities of states are of both spins, and are converged to about 5%, except beside narrow peaks and in dips. Those at the Fermi level are averaged over about 0.1 eV, so beside a steep edge they take in its tail.", "The rest of the states lies in shells that aren't named, such as most elements' outer s, or in no orbital, as between the atoms. Most metals' empty p shells aren't projected on, so their neighbours' counts and shares take in part of that weight.", "The d shell of Y is wide enough to take in part of the neighbours' states, so its weight in the filled states and at the Fermi level can be too high.", "The remaining notes are on the crystal's structure and ground state.", "r²SCAN puts the magnetic metals Cr, Fe and Co too low in energy beside many of their compounds, so one that has been made can seem unstable, most of all where that element is among its competing phases."], "values": {"filled_shells": {"Y 4d": {"electrons_per_atom": 2.1, "centre_eV": null, "lower_mark_eV": null, "upper_mark_eV": -0.6}, "V 3d": {"electrons_per_atom": 4.0, "centre_eV": -2.03, "lower_mark_eV": -4.8, "upper_mark_eV": -0.4}, "Co 3d": {"electrons_per_atom": 7.9, "centre_eV": -2.05, "lower_mark_eV": -3.8, "upper_mark_eV": -0.7}, "Si 3p": {"electrons_per_atom": 3.1, "centre_eV": -3.07, "lower_mark_eV": -5.4, "upper_mark_eV": -1.4}, "C 2p": {"electrons_per_atom": 3.3, "centre_eV": -3.41, "lower_mark_eV": -4.6, "upper_mark_eV": -1.6}}, "states_at_the_fermi_level_per_eV_per_atom": 0.46, "mean_states_per_eV_per_atom_in_ranges_from_the_fermi_level": {"−1.5 to 0 eV": 0.69, "−0.3 to 0 eV": 0.47, "0 to 0.3 eV": 0.52, "0 to 1.5 eV": 0.56}, "shares_at_the_fermi_level_percent": {"V 3d": 31, "Co 3d": 26, "Y 4d": 24, "Si 3p": 11, "C 2p": 2, "the rest": 6}, "states_at_the_fermi_level_per_eV_per_atom_of_its_element": {"Y 4d": 0.39, "V 3d": 1.0, "Co 3d": 0.84, "Si 3p": 0.19, "C 2p": 0.069}}, "structure": {"cell": {"a": 10.771, "b": 3.852, "c": 6.916, "beta": 128.36}, "sites": [["Y", "2a", 0, 0, 0], ["Y", "2a", 0.1321, 0, 0.5858], ["V", "2a", 0.3673, 0, 0.2057], ["Co", "2a", 0.7699, 0, 0.3796], ["Si", "2a", 0.4069, 0, 0.5895], ["Si", "2a", 0.7018, 0, 0.9798], ["C", "2a", 0.5695, 0, 0.2963]], "relaxed_in": "r²SCAN", "starting_structure": "a calculated one from the Open Quantum Materials Database"}, "ground_state": {"method": "r²SCAN", "program": "our DFT code", "energy_above_hull_meV_per_atom": 63, "magnetic_order": "none"}, "notes_on_the_results": {"notes": ["Part of Y 4d lies far down, among the s bands, which pull its lower mark down to −8.4 eV, and can pull its centre too, which comes out at −2.87 eV, so neither is given as a value.", "Within 1.5 eV of the Fermi level the density of states, per eV and atom and averaged over about 0.1 eV, is highest (1.07) at the lower end of that range. Within 1.5 eV of the Fermi level it is lowest (0.30) at −0.35 eV."]}, "run_times": {"this_property": ["Our DFT code, r²SCAN single point with density of states (7 atoms, 11×11×11 k-mesh, 20×20×20 k-mesh for the density of states): 1.9 min on 16 vCPUs (AMD EPYC)."]}}